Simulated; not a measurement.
{"formula": "Li2PtH6", "space_group": "Fm-3m", "property": "point defect", "of": {"defect": "H vacancy"}, "method": {"name": "r²SCAN supercell at one k-point, searched from several starting structures in PBEsol, corrected for its size, and set against HSE06's band edges", "program": "VASP 6.6.1, with our DFT code for the band edges and the permittivity, and pydefect 0.10.1 for the correction", "known_error": "Seven anion vacancies' levels were 0.6 eV from measured ones on average; formation energies were 0.5 eV off for Schottky and Frenkel pairs, nearly all in halides, and a like calculation of neutral oxygen vacancies was 0.8 eV off."}, "notes": ["Charges from +1 to −1 were calculated, in a supercell of 72 atoms whose images lie 9.5 Å apart. There, at one mean-value k-point, away from Γ, VASP relaxed six defect structures with PBEsol, and then, with r²SCAN, the best at each charge that the defect held. A relaxation stops, often at its first step in the second functional, once it is predicted to gain under 4 meV more in the first or 8 meV in the second, and that gain is counted. One that runs out of steps may have up to 50 meV left. The size correction (after Kumagai and Oba) uses a static permittivity of 12.3.", "In such a compound of Pt, HSE06's gap may be too wide as well as too narrow, and the levels' depths err with it. The edges' error also passes into the formation energies of charged states, and of those with a shallow or localised carrier.", "The remaining notes are on the crystal's structure and ground state.", "The gap in r²SCAN is typically 20 to 30% too narrow, by our tests."], "caution": "Some of these results are doubtful; see the notes after them.", "values": {"host_band_gap_eV": 3.9, "stable_charges": [1, 0, -1], "transition_levels": [{"charges": "+1/0", "above_valence_band_eV": 2.48, "below_conduction_band_eV": 1.42}, {"charges": "0/-1", "above_valence_band_eV": 3.06, "below_conduction_band_eV": 0.84}], "formation_energy_with_fermi_level_at_valence_band_top_eV": {"+1": -1.46, "0": 1.02, "-1": 4.08}, "formation_energy_with_fermi_level_in_mid_gap_eV": 0.49, "growth_for_these_energies": {"chemical_potentials_from_elements_at_0_K_eV": {"H": -0.2}, "in_equilibrium_with": ["solid Li₂PtH₄ from our own calculations"]}, "unpaired_electrons": {"+1": 0, "0": 1, "-1": 0}, "capture_of_a_carrier": {"charge_before": 0, "captures": "hole", "zero_phonon_line_eV": 2.48, "relaxation_energy_eV": 1.31, "mean_phonon_energy_meV": 82, "huang_rhys_factor": 16.1, "classical_barrier_to_nonradiative_capture_eV": 0.26, "emission_peak_if_radiative_eV": 1.17, "emission_width_at_300_K_eV": 0.8}}, "structure": {"cell": {"a": 6.692}, "sites": [["Li", "8c", 0.25, 0.25, 0.25], ["Pt", "4a", 0, 0, 0], ["H", "24e", 0.2436, 0, 0]], "relaxed_in": "r²SCAN", "starting_structure": "a calculated one from the Materials Project"}, "ground_state": {"method": "r²SCAN", "program": "our DFT code", "energy_above_hull_meV_per_atom": 0, "magnetic_order": "none"}, "notes_on_the_results": {"notes": ["Aligned by the mean electrostatic potential, HSE06's valence-band top lies 0.37 eV below r²SCAN's, and its conduction-band bottom 0.23 eV above r²SCAN's, whose gap is 3.30 eV with the supercell's settings. These values leave out spin–orbit coupling, which narrows the ground state's gap by 0.06 eV. Unless it is said below, a deep level stays put while those edges move, so its depth changes by that edge's shift.", "At a charge of +1, its nearest Pt (at first 1.63 Å away) moves by under 0.05 Å on average. At a charge of 0, with one unpaired electron and 57% of the atoms' spin on one Pt, its nearest Pt (at first 1.63 Å away) moves by under 0.05 Å on average. At a charge of −1, its nearest Pt (at first 1.63 Å away) moves by under 0.05 Å on average.", "By these energies the crystal can't form from H₂ at 1000 K and 1 bar (−0.71 eV for H), so the growth that needs the least of that gas is taken, whether or not it is the best.", "At a charge of 0 the defect can capture a hole from the valence-band top, which frees 2.48 eV. The atoms then move, by 3.4 amu^½ Å in mass-weighted distance, and give 1.31 eV to phonons, so the emission peaks at 1.17 eV. Of that relaxation, 0.45 eV is the correction for the cell's size, mostly for the ions' polarisation beyond it. The motion and its forces are only those within the cell. By the forces that set off that motion, the phonons' mean energy is 82 meV, and so the Huang–Rhys factor is 16. That makes the band 0.77 eV wide at half its height in the cold, and 0.80 eV at 300 K. The two states' parabolas cross 0.26 eV up, which is the classical barrier to capture without light. Any error in HSE06's gap passes into these energies. Stiff modes rule the phonons' mean energy, so the Huang–Rhys factor is a lower bound. The hole is taken from its band's edge, though by this method it first traps itself in this crystal, by 0.90 eV, which would lower the zero-phonon line by as much. In our tests in GaN, this method's emission peaks were 0.15 to 0.9 eV too low.", "With the Fermi level less than 1.46 eV above the valence-band top its energy is below zero, so it would form until it had pushed the Fermi level back."]}, "run_times": {"this_property": ["Our DFT code, HSE06 single point with band energies (9 atoms, 4×4×4 k-mesh, bands at 2 k-points): 4 s on 16 vCPUs (Intel Xeon).", "Our DFT code, r²SCAN single point with band energies (9 atoms, 6×6×6 k-mesh, bands at 4 k-points): 3 s on 4 vCPUs (AMD EPYC).", "Our DFT code, r²SCAN DFPT Γ-point phonons, permittivity and Born charges with their ground state (9 atoms, 5×5×5 k-mesh, 6×6×6 k-mesh for the field's response in a reduced basis, 10×10×10 k-mesh for the sum of the electric susceptibility): 71 s on 4 vCPUs (Intel Xeon).", "pydefect, finite-size charge corrections, 7 runs: 2 to 3 s each on 4 vCPUs (AMD EPYC), summing to 16 s.", "Its runs, timed or not, include those on the perfect crystal, and any on an element, but not those behind its hull of competing phases."]}}